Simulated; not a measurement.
{"formula": "BaMg5Ga3", "space_group": "Cmcm", "property": "plasma frequency and Fermi velocity", "method": {"name": "r²SCAN", "program": "The DFT code and BoltzTraP2 26.3.1", "known_error": "In our tests on 28 metals, its plasma frequencies missed the measured ones by 13% in the median and were mostly too high, most of all in the magnets Fe and FeSn, at 1.7 and 2.6 times the measured."}, "notes": ["BoltzTraP2 interpolated the bands from 1605 irreducible k-points. The sums over the Fermi surface are at 300 K, without spin–orbit coupling. The plasma frequency is Drude's, unscreened. All electrons are taken to have one mean free path λ, which isn't calculated. Correlations that make electrons heavier are left out."], "values": {"plasma_frequency_eV": 3.28, "rms_fermi_velocity_1e5_m_per_s": 5.08, "resistivity_times_mean_free_path_1e-16_ohm_m2": 25.0, "lowest_plasma_frequency_eV": 2.64, "highest_plasma_frequency_eV": 4.29, "resistivity_times_mean_free_path_along_best_axis_1e-16_ohm_m2": 15.8, "resistivity_times_mean_free_path_along_worst_axis_1e-16_ohm_m2": 36.8}, "structure": {"cell": {"a": 4.437, "b": 14.345, "c": 13.779}, "sites": [["Ba", "4c", 0, 0.1622, 0.25], ["Mg", "4a", 0, 0, 0], ["Mg", "8f", 0, 0.1954, 0.5609], ["Mg", "8f", 0, 0.4417, 0.1447], ["Ga", "4c", 0, 0.8785, 0.25], ["Ga", "8f", 0, 0.3857, 0.5513]], "relaxed_in": "r²SCAN", "starting_structure": "a calculated one from the Alexandria database"}, "ground_state": {"method": "r²SCAN", "program": "dft", "energy_above_hull_meV_per_atom": 24, "magnetic_order": "none"}, "notes_on_the_results": {"notes": ["The plasma frequency is 4.29 eV along a, 2.65 along c and 2.64 along b, with a root mean square of 3.28. On their own k-mesh, these sums have 0.39 states per eV and atom at the Fermi level.", "The resistivity times λ is 15.8 × 10⁻¹⁶ Ω m² along a, 33.7 along c and 36.8 along b, with a harmonic mean of 25.0."]}, "run_times": {"this_property": ["r²SCAN single point with band energies, 9 runs (18 atoms, 96 k-points): from 13 s (bands at 50 k-points) to 2.2 min (bands at 1,605 k-points) on 16 vCPUs (AMD EPYC), summing to 7.1 min.", "BoltzTraP2, band interpolation and Boltzmann transport, 5 runs (18 atoms, 10 bands): from 4 s (50 irreducible k-points) to 17 s (1,605 irreducible k-points) on 4 vCPUs (AMD EPYC), summing to 38 s.", "Together these used 1.9 vCPU-hours."]}}